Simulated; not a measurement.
{"formula": "Li3Tl3MgBr8", "space_group": "R-3m", "property": "orbital make-up of the electronic states", "method": {"name": "r²SCAN+rVV10, with Löwdin's projections of the states", "program": "our DFT code", "known_error": "In our tests on 61 crystals, our DFT code and VASP agreed within 0.05 eV on a centre and 1 point on a share nine times in ten, but another choice of orbitals often changes a share by 10 to 60% of itself, and typically moves a centre by 0.1 eV, or by 0.3 for an early metal's d and 0.7 for a metal's p."}, "notes": ["Our DFT code projects the states on free atoms' orbitals, made orthogonal by Löwdin's method, and our own script averages over energy, so counts and shares are approximate.", "A shell's centre is the mean energy of the middle 80% of its filled states, over all its element's atoms, and its marks are the means around their 10% and 90% points. Its count includes its share of the bonds, so a formally empty shell has one too.", "Energies are from the valence-band top, and states are counted down to −17 eV. A shell may have gaps between its marks, so its centre is a mean and needn't be a level. Weight in a distant band can pull a mark far out, and the centre too.", "The shares of the highest filled and the lowest empty state are means over any states that are degenerate with them. Those within 0.3 eV can differ, since a flatter band nearby can outweigh that state.", "The rest of the states lies in shells that aren't named, such as most elements' outer s, or in no orbital, as between the atoms. Most metals' empty p shells aren't projected on, so their neighbours' counts and shares take in part of that weight.", "These states are calculated without spin–orbit coupling, which would split Br 4p and Tl 6p.", "The remaining notes are on the crystal's structure and ground state.", "Without spin–orbit coupling, the gap in r²SCAN+rVV10 of a halide of Tl or Pb is typically about 10% too narrow.", "With spin–orbit coupling a gap in r²SCAN+rVV10 is usually too narrow, so it needn't be nearer the real one than the gap without."], "values": {"filled_shells": {"Tl 6s": {"electrons_per_atom": 1.9, "centre_eV": -3.9, "lower_mark_eV": -5.4, "upper_mark_eV": -0.7}, "Tl 6p": {"electrons_per_atom": 0.8, "centre_eV": null, "lower_mark_eV": null, "upper_mark_eV": -1.6}, "Br 4p": {"electrons_per_atom": 5.6, "centre_eV": -2.04, "lower_mark_eV": -3.6, "upper_mark_eV": -1.0}}, "shares_within_0.3_eV_of_the_valence_band_top_percent": {"Br 4p": 77, "Tl 6s": 22, "the rest": 1}, "shares_within_0.3_eV_of_the_conduction_band_bottom_percent": {"Tl 6p": 74, "Br 4p": 16, "Tl 6s": 1, "the rest": 9}, "shares_of_the_highest_filled_state_percent": {"Br 4p": 78, "Tl 6s": 21, "the rest": 1}, "shares_of_the_lowest_empty_state_percent": {"Tl 6p": 75, "Br 4p": 15, "the rest": 9}}, "structure": {"cell": {"a": 7.966, "c": 22.972}, "sites": [["Li", "9d", 0.5, 0, 0.5], ["Tl", "9e", 0.5, 0, 0], ["Mg", "3b", 0, 0, 0.5], ["Br", "6c", 0, 0, 0.2316], ["Br", "18h", 0.1636, 0.8364, 0.5646]], "relaxed_in": "r²SCAN+rVV10", "starting_structure": "a calculated one from the Alexandria database"}, "ground_state": {"method": "r²SCAN+rVV10", "program": "our DFT code", "energy_above_hull_meV_per_atom": 43, "magnetic_order": "none"}, "notes_on_the_results": {"notes": ["Part of Tl 6p lies far down, among the s bands, which pull its lower mark down to −14.3 eV, and can pull its centre too, which comes out at −4.63 eV, so neither is given as a value."]}, "run_times": {"this_property": ["Our DFT code, r²SCAN+rVV10 single point with density of states (15 atoms, 4×4×4 k-mesh, 9×9×9 k-mesh for the density of states): 30 s on 16 vCPUs (Intel Xeon)."]}}